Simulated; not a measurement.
{"formula": "TlMnCr2O8", "space_group": "C2/m", "property": "magnetic ordering temperature, exchange couplings and magnons", "method": {"name": "r²SCAN+U (U = 1.7 eV on Mn and 1 eV on Cr) fit to collinear orders' energies, with a classical Monte Carlo", "program": "The DFT code and UppASD 6.0.2", "known_error": "On oxides and fluorides with a U it was mostly too low, and came within a quarter of the measured ordering temperature for 7 of 9 in our first test but only 1 of 11 in a second, where it gave 0.1 to 2 times the measured one, and it was far too high for a ferromagnetic iodide."}, "notes": ["These values belong to the calculated collinear order, which may well not be the real one, and another order would have others.", "The couplings are from the energies of collinear orders, with the relaxed crystal held. 10 runs were made, in cells of up to 24 atoms. The k-meshes have 24 to 36 points.", "The model leaves out anisotropy, which can hold a collinear order against a small gain.", "The Curie–Weiss temperature is much rougher than an ordering temperature, and can have the wrong sign where couplings compete.", "A coupling's neighbours are the number of such pairs that an atom of its first site has, on average.", "With the same couplings, quantum spins S would have mean-field and Curie–Weiss temperatures (S + 1)/S times as large as these classical ones.", "With a U the couplings and magnons may still be too strong. Classical spins order too low, which can hide that in the temperature.", "The values leave out spin–orbit coupling.", "The remaining notes are on the crystal's structure and ground state.", "In our tests on oxides, the gap in r²SCAN with a U missed measured ones by 0.5 eV on average, and was about as often too wide as too narrow.", "r²SCAN+U can choose the wrong magnetic order, or give one to a crystal that really has none."], "caution": "Some of these results are doubtful; see the notes after them.", "structure": {"cell": {"a": 8.92, "b": 5.428, "c": 7.77, "beta": 93.17}, "sites": [["Tl", "2a", 0, 0, 0], ["Mn", "2c", 0, 0, 0.5], ["Cr", "4i", 0.3771, 0, 0.6987], ["O", "4i", 0.2381, 0, 0.558], ["O", "4i", 0.3212, 0, 0.891], ["O", "8j", 0.0178, 0.2453, 0.3251]], "relaxed_in": "r²SCAN+U (U = 1.7 eV on Mn and 1 eV on Cr)", "starting_structure": "a calculated one from the Alexandria database"}, "values": {"neel_temperature_K": null, "mean_field_temperature_K": null, "curie_weiss_temperature_K": -1.1, "model_keeps_the_order": false, "magnon_bandwidth_meV": null, "mean_spins_with_what_they_induce_μB": {"Mn": 4.0}, "chief_couplings": [{"pair": "Mn–Mn", "distance_Å": 5.22, "neighbours": 4, "spins": "half opposed", "J_meV": 1.52}, {"pair": "Mn–Mn", "distance_Å": 5.43, "neighbours": 2, "spins": "opposed", "J_meV": -3.22}, {"pair": "Mn–Mn", "distance_Å": 7.77, "neighbours": 2, "spins": "parallel", "J_meV": 0.03}, {"pair": "Mn–Mn", "distance_Å": 9.15, "neighbours": 4, "spins": "half opposed", "J_meV": 0.0}]}, "ground_state": {"method": "r²SCAN+U", "program": "dft", "energy_above_hull_meV_per_atom": 23, "magnetic_order": "antiferromagnetic"}, "notes_on_the_results": {"notes": ["They are fitted to E = −Σ J e·e over pairs of unit vectors, so a positive J favours parallel spins. There are 4 couplings, out to 9.2 Å, which take in those of longer bonds. The fit has no separate term for one bond within that reach, at 8.92 Å, so its coupling is either missing or taken in by others. The fit misses the energies by 0.00 meV per spin, where those energies span 9.5 meV per spin.", "All of one atom's couplings add up to: Mn +6.49 meV. In such a sum each counts as positive where it favours this order. In the model, parallel spins lie 3.4 meV per spin above this order, with the structure held.", "Cooled in UppASD, the model ends in a spiral or canted state, 0.36 meV per spin below this order. That gain is 9.9% of the cooled state's energy. In that state the Mn–Mn pairs at 5.22 Å that are opposed in this order have a mean cosine of +0.28, and the Mn–Mn pairs at 5.22 Å that are parallel in this order have a mean cosine of +0.22.", "In a classical Monte Carlo (UppASD) the cooled state orders at 7.4 K, against 28 K in mean field. Since that state isn't the collinear order that was calculated, neither of its temperatures is given as a value. In one direction its order has next to no stiffness, since its layers or chains are hardly coupled or since couplings cancel, and a lone layer or chain of such spins never quite orders. So the Monte Carlo's figure is only an estimate: the temperature at which the order spreads across the finite sample that was simulated, or across one of its layers. Whether and where the real crystal orders would depend on its anisotropy and on quantum fluctuations, which are left out."]}, "run_times": {"this_property": ["r²SCAN+U single point, 4 runs (24 atoms, spin-polarised): from 8 s (32 k-points) to 52 s (36 k-points) on 16 vCPUs, summing to 77 s.", "r²SCAN+U single point, 6 runs (24 atoms, 24 k-points, spin-polarised): 20 to 28 s each on 4 vCPUs, summing to 2.5 min.", "UppASD, classical Heisenberg Monte Carlo temperature scan with the model's ground state (2 spins and 12 couplings per cell, supercells of some thousands of spins): 53 s on 16 vCPUs (AMD EPYC).", "Together these used 44 vCPU-minutes."]}}